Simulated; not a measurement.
{"formula": "Y4AuN3", "space_group": "P6_3/mmc", "property": "a calculation that gave no result", "of": {"calculation": "magnetocrystalline anisotropy", "settings": {"functional": "r2SCAN", "self-consistent": false}}, "method": {"name": "magnetocrystalline anisotropy, for the crystal as relaxed in r²SCAN", "program": "dft"}, "notes": ["The remaining notes are on the crystal's structure and ground state.", "r²SCAN can give a metal moments that are too large, or that the real one lacks, and can choose the wrong order."], "caution": "The crystal's structure or ground state is in some doubt; see the notes after the results.", "structure": {"cell": {"a": 3.503, "c": 25.582}, "sites": [["Y", "4e", 0, 0, 0.1621], ["Y", "4f", "1/3", "2/3", 0.0538], ["Au", "2c", "1/3", "2/3", 0.25], ["N", "2a", 0, 0, 0], ["N", "4f", "1/3", "2/3", 0.6117]], "relaxed_in": "r²SCAN", "starting_structure": "a calculated one from the Open Quantum Materials Database"}, "ground_state": {"method": "r²SCAN", "program": "dft", "energy_above_hull_meV_per_atom": 107, "magnetic_order": "ferromagnetic", "kind_of_order_is_decided_in_this_method": false}, "notes_on_the_results": {"notes": ["The anisotropy is not settled, since the spins' response to spin–orbit coupling could not be solved.", "The remaining notes are on the crystal's structure and ground state.", "The magnetic order is undecided, since a rougher run with opposed spins, which are slight within the atomic spheres, ended near or below parallel spins and wasn't followed up."]}, "run_times": {"this_calculation": ["r²SCAN single point with force-theorem magnetic anisotropy, stopped by an error (16 atoms, 242 k-points, spin-polarised): 60 s on 16 vCPUs (Intel Xeon)."]}}